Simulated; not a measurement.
{"formula": "Ba3BiSc2O9", "space_group": "P-3m1", "property": "magnetocrystalline anisotropy and orbital moments", "method": {"name": "r²SCAN with spin–orbit coupling, by second variation with a local stand-in for r²SCAN's exchange–correlation kernel in the spins' response", "program": "dft", "known_error": "On 20 ferromagnetic metals in our tests, given their measured structures and orders, it had the measured easy direction for 15 and the anisotropy constant within a factor of two for 10, but another order can reverse its sign."}, "notes": ["These values belong to the calculated collinear order, which may well not be the real one, and another order would have others.", "The finest k-mesh has 1,920 points, with 126 empty bands and a smearing of 0.1 eV.", "An element's sites are numbered as they come in the structure.", "The remaining notes are on the crystal's structure and ground state.", "r²SCAN can give a metal moments that are too large, or that the real one lacks, and can choose the wrong order."], "caution": "The crystal's structure or ground state is in some doubt; see the notes after the results.", "structure": {"cell": {"a": 5.917, "c": 7.278}, "sites": [["Ba", "1a", 0, 0, 0], ["Ba", "2d", "1/3", "2/3", 0.3289], ["Bi", "1b", 0, 0, 0.5], ["Sc", "2d", "1/3", "2/3", 0.8353], ["O", "3e", 0.5, 0, 0], ["O", "6i", 0.1661, 0.8339, 0.6662]], "relaxed_in": "r²SCAN", "starting_structure": "a calculated one from the Alexandria database"}, "values": {"anisotropy_constant_MJ_per_m3": null}, "ground_state": {"method": "r²SCAN", "program": "dft", "energy_above_hull_meV_per_atom": 35, "magnetic_order": "ferromagnetic", "kind_of_order_is_decided_in_this_method": false}, "notes_on_the_results": {"notes": ["None of the figures below is given as a value, since it is an oxide or a halide that comes out as a metal, which is often false and then spoils the anisotropy.", "Spin–orbit coupling is added to the collinear state by second variation. In r²SCAN the spin moments within atomic spheres are O1 0.25, O2 0.04 μB. The net spin moment gives μ₀M = 0.05 T.", "The easy axis comes out as c. Spins at right angles to it, along a, cost 0.0317 meV per magnetic atom more, so K = 0.069 MJ/m³, to within about 0.030 from the k-points and their smearing.", "Orbital moments within atomic spheres, in second variation, with the spins along c and then along a, and positive where parallel to the atom's spin: O1 0.007 and 0.004 μB.", "The remaining notes are on the crystal's structure and ground state.", "The magnetic order is undecided, since the lowest states are too close to rank with confidence.", "The ground state's Fermi level lies about 0.3 eV below a gap of about 2.7 eV, with 1 hole between them for every 15 atoms. The crystal's carriers and moments are those of holes in its anions' p bands. A functional without exact exchange spreads such holes too far, and so can a hybrid on the same symmetric structure. A real crystal would probably trap them, on single anions or in bonds between two, and not be a magnetic metal."]}, "run_times": {"this_property": ["r²SCAN single point with force-theorem magnetic anisotropy, 2 runs (15 atoms, 240 k-points, spin-polarised): 36 s and 1.9 min (1,920-point k-mesh for the non-self-consistent bands) on 16 vCPUs (AMD EPYC).", "pymatgen, Ewald sums of magnetic dipoles: 1 s on 4 vCPUs (AMD EPYC).", "Together these used 40 vCPU-minutes."]}}